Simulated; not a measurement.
{"formula": "Mn2PtSe6", "space_group": "C2/m", "property": "magnetic ordering temperature, exchange couplings and magnons", "method": {"name": "r²SCAN+rVV10 fit to collinear orders' energies, with a classical Monte Carlo", "program": "The DFT code and UppASD 6.0.2", "known_error": "On insulators in our tests, it came within a quarter of the measured ordering temperature for 8 of 17, and was mostly too high."}, "notes": ["These values belong to the calculated collinear order, which may well not be the real one, and another order would have others.", "The couplings are from the energies of collinear orders, with the relaxed crystal held. 19 runs were made, in cells of up to 18 atoms. The k-meshes have 48 to 96 points.", "The Curie–Weiss temperature is much rougher than an ordering temperature, and can have the wrong sign where couplings compete.", "A coupling's neighbours are the number of such pairs that an atom of its first site has, on average.", "With the same couplings, quantum spins S would have mean-field and Curie–Weiss temperatures (S + 1)/S times as large as these classical ones.", "For Cr, Mn, Fe and Ni, r²SCAN's couplings are about 1.2 to 2.2 times too strong (judging by Alaei et al., arXiv:2504.15764). Classical spins order too low, which partly hides that in the temperature.", "The values leave out spin–orbit coupling.", "The remaining notes are on the crystal's structure and ground state.", "The ground state's band edges weren't searched for again with spin–orbit coupling, so its gap with that may be too wide. The ground state's two gaps alone don't show whether spin–orbit coupling has inverted the bands.", "r²SCAN+rVV10 can choose the wrong magnetic order, or give one to a crystal that really has none."], "caution": "Some of these results are doubtful; see the notes after them.", "values": {"neel_temperature_K": null, "mean_field_temperature_K": null, "curie_weiss_temperature_K": 147, "model_keeps_the_order": null, "magnon_bandwidth_meV": null, "mean_spins_with_what_they_induce_μB": {"Mn": 3.0}, "chief_couplings": [{"pair": "Mn–Mn", "distance_Å": 3.54, "neighbours": 2, "spins": "parallel", "J_meV": 9.9}, {"pair": "Mn–Mn", "distance_Å": 3.6, "neighbours": 2, "spins": "parallel", "J_meV": 15.0}, {"pair": "Mn–Mn", "distance_Å": 6.25, "neighbours": 1, "spins": "opposed", "J_meV": -2.1}, {"pair": "Mn–Mn", "distance_Å": 6.27, "neighbours": 2, "spins": "opposed", "J_meV": 0.7}, {"pair": "Mn–Mn", "distance_Å": 7.21, "neighbours": 2, "spins": "opposed", "J_meV": -3.7}, {"pair": "Mn–Mn", "distance_Å": 7.21, "neighbours": 2, "spins": "opposed", "J_meV": -1.0}, {"pair": "Mn–Mn", "distance_Å": 7.28, "neighbours": 2, "spins": "parallel", "J_meV": -0.9}]}, "structure": {"cell": {"a": 15.77, "b": 3.601, "c": 7.211, "beta": 104.14}, "sites": [["Mn", "4i", 0.3316, 0, 0.6649], ["Pt", "2a", 0, 0, 0], ["Se", "4i", 0.1641, 0, 0.0948], ["Se", "4i", 0.1696, 0, 0.5735], ["Se", "4i", 0.4939, 0, 0.7567]], "relaxed_in": "r²SCAN+rVV10", "starting_structure": "a calculated one from the Alexandria database"}, "ground_state": {"method": "r²SCAN+rVV10", "program": "dft", "energy_above_hull_meV_per_atom": 21, "magnetic_order": "antiferromagnetic"}, "notes_on_the_results": {"notes": ["They are fitted to E = −Σ J e·e over pairs of unit vectors, so a positive J favours parallel spins. There are 8 couplings, out to 7.3 Å, which take in those of longer bonds. Of the couplings, 1 is too small to tell from none, and taken as none. The fit has no separate term for 2 bonds within that reach. The fit misses the energies by 0.82 meV per spin, where those energies span 50 meV per spin. With only 7 of the couplings it misses by 1.6, so the others may be standing in for something else, and the results are rough.", "All of one atom's couplings add up to: Mn +58.2 meV. In such a sum each counts as positive where it favours this order. In the model, parallel spins lie 10 meV per spin above this order, with the structure held.", "Cooled in UppASD, the model ends in another collinear order, 1.1 meV per spin below this order. That gain is 3.6% of the cooled state's energy. In that state the Mn–Mn pairs at 7.21 Å that are opposed in this order have a mean cosine of 0.00, and the Mn–Mn pairs at 7.28 Å that are parallel in this order have a mean cosine of −1.00. The gain is under twice what the fit misses its own energies by, so it doesn't show which state is really lower.", "In a classical Monte Carlo (UppASD) the cooled state orders at 132 K, against 234 K in mean field. Since that state isn't the collinear order that was calculated, neither of its temperatures is given as a value. In one direction its order has next to no stiffness, since its layers or chains are hardly coupled or since couplings cancel, and a lone layer or chain of such spins never quite orders. So the Monte Carlo's figure is only an estimate: the temperature at which the order spreads across the finite sample that was simulated, or across one of its layers. Whether and where the real crystal orders would depend on its anisotropy and on quantum fluctuations, which are left out.", "The remaining notes are on the crystal's structure and ground state.", "Calculated moments can open a gap as narrow as this crystal's in one that is really a metal, as r²SCAN's do in TaSe₂, though a real gap may also be wider."]}, "run_times": {"this_property": ["r²SCAN+rVV10 single point, 17 runs (18 atoms, spin-polarised): from 13 s (54 k-points) to 40 s (48 k-points) on 16 vCPUs (AMD EPYC), summing to 6.1 min.", "r²SCAN+rVV10 single point, 2 runs (9 atoms, 96 k-points, spin-polarised): 25 to 33 s each on 4 vCPUs (AMD EPYC).", "UppASD, classical Heisenberg Monte Carlo temperature scan with the model's ground state (4 spins and 26 couplings per cell, supercells of some thousands of spins): 37 s on 16 vCPUs (AMD EPYC).", "Together these used 1.9 vCPU-hours."]}}